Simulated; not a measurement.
{"formula": "YCo2GeP", "space_group": "I4mm", "property": "electric field gradients and quadrupole couplings", "method": {"name": "r²SCAN", "program": "dft", "known_error": "In our tests on 74 crystals, none a known magnet or with a U, 83 quadrupole couplings lay typically 10% from the measured ones, but small ones can be far off, and in four salts with nearly degenerate d orbitals Fe's Mössbauer splittings were mostly 1.6 to 3 times too large."}, "notes": ["The gradients are for atoms at rest. Vzz is the tensor's principal value of largest size. A coupling is the size of eQVzz/h, for the isotope's tabulated quadrupole moment Q (Stone, IAEA, INDC(NDS)-0833, 2021).", "The gradients are those of the magnetic state, whose order, uneven filling of the orbitals or slight distortion can give a site a gradient or an asymmetry that the structure's symmetry forbids. Where it makes a site's atoms differ, the largest is given. An NQR line leaves out the hyperfine field of that order, which would split it.", "The remaining notes are on the crystal's structure and ground state.", "r²SCAN can give a metal moments that are too large, or that the real one lacks, and can choose the wrong order."], "caution": "Some of these results are doubtful; see the notes after them.", "structure": {"cell": {"a": 3.923, "c": 9.569}, "sites": [["Y", "2a", 0, 0, 0], ["Co", "4b", 0, 0.5, 0.2396], ["Ge", "2a", 0, 0, 0.3702], ["P", "2a", 0, 0, 0.6334]], "relaxed_in": "r²SCAN", "starting_structure": "a calculated one from the Open Quantum Materials Database"}, "values": {"sites": {"Y": {"Vzz_1e21_V_per_m2": -2.8, "asymmetry": 0.0}, "Co": {"Vzz_1e21_V_per_m2": -1.96, "asymmetry": 0.22, "Vzz_axis": "along c", "isotope": "59Co", "quadrupole_coupling_size_MHz": 19.9, "highest_NQR_line_MHz": 4.24}, "Ge": {"Vzz_1e21_V_per_m2": 9.12, "asymmetry": 0.0, "isotope": "73Ge", "quadrupole_coupling_size_MHz": 43.2, "highest_NQR_line_MHz": 7.21}, "P": {"Vzz_1e21_V_per_m2": 4.88, "asymmetry": 0.0}}}, "ground_state": {"method": "r²SCAN", "program": "dft", "energy_above_hull_meV_per_atom": 0, "magnetic_order": "ferromagnetic"}, "notes_on_the_results": {"notes": ["By Löwdin's projections, Co's d orbitals hold 8.01 electrons, and dxy + dx²−y² − (dxz + dyz)/2 − dz² is −0.14, with z along the axis of Vzz. These counts move charge from anions to cations, so they compare only between sites with like neighbours, and to about 0.03 electron. A positive imbalance makes Vzz more positive, but uneven p orbitals, which aren't counted, often outweigh it.", "At Y, Ge and P, a coarser mesh of k-points may change the gradient by up to a quarter, or by 0.04 × 10²¹ V/m² where it is small."]}, "run_times": {"this_property": ["r²SCAN single point with electric field gradients, 2 runs (5 atoms, spin-polarised): 46 s (3,087 k-points) and 71 s (5,400 k-points) on 16 vCPUs (AMD EPYC).", "r²SCAN single point (5 atoms, 1,200 k-points, spin-polarised): 84 s on 4 vCPUs (AMD EPYC).", "Together these used 37 vCPU-minutes."]}}